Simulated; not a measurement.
{"formula": "In7Sn5Bi", "space_group": "Cm", "property": "orbital make-up of the electronic states", "method": {"name": "r²SCAN, with Löwdin's projections of the states", "program": "our DFT code", "known_error": "In our tests on 61 crystals, our DFT code and VASP agreed within 0.05 eV on a centre and 1 point on a share nine times in ten, but another choice of orbitals often changes a share by 10 to 60% of itself, and typically moves a centre by 0.1 eV, or by 0.3 for an early metal's d and 0.7 for a metal's p."}, "notes": ["Our DFT code projects the states on free atoms' orbitals, made orthogonal by Löwdin's method, and our own script averages over energy, so counts and shares are approximate.", "A shell's centre is the mean energy of the middle 80% of its filled states, over all its element's atoms, and its marks are the means around their 10% and 90% points. Its count includes its share of the bonds, so a formally empty shell has one too.", "Energies are from the Fermi level, and states are counted down to −17 eV. A shell may have gaps between its marks, so its centre is a mean and needn't be a level. Weight in a distant band can pull a mark far out, and the centre too.", "Densities of states are of both spins, and are converged to about 5%, except beside narrow peaks and in dips. Those at the Fermi level are averaged over about 0.1 eV, so beside a steep edge they take in its tail.", "The rest of the states lies in shells that aren't named, such as most elements' outer s, or in no orbital, as between the atoms.", "These states are calculated without spin–orbit coupling, which would split Bi 6p, In 5p and Sn 5p.", "The remaining notes are on the crystal's structure and ground state.", "r²SCAN puts grey tin, the reference for Sn, about 0.1 eV per atom too far below white tin, the metal (against the real difference in Mehl et al., arXiv:2010.07168). So a metal's formation energy can be about 0.1 eV too high for each Sn atom, as our fit to measured intermetallics also finds, with a wide scatter. That changes its energy above the hull only where elemental Sn is a competing phase."], "caution": "The crystal's structure or ground state is in some doubt; see the notes after the results.", "values": {"filled_shells": {"In 5s": {"electrons_per_atom": 1.3, "centre_eV": -4.9, "lower_mark_eV": -8.5, "upper_mark_eV": -1.3}, "In 5p": {"electrons_per_atom": 1.8, "centre_eV": -3.58, "lower_mark_eV": null, "upper_mark_eV": -0.6}, "Sn 5s": {"electrons_per_atom": 1.5, "centre_eV": -6.87, "lower_mark_eV": -9.6, "upper_mark_eV": -2.4}, "Sn 5p": {"electrons_per_atom": 2.4, "centre_eV": -2.93, "lower_mark_eV": -7.5, "upper_mark_eV": -0.6}, "Bi 6s": {"electrons_per_atom": 1.8, "centre_eV": -10.81, "lower_mark_eV": -11.8, "upper_mark_eV": -5.3}, "Bi 6p": {"electrons_per_atom": 3.1, "centre_eV": -2.61, "lower_mark_eV": -6.5, "upper_mark_eV": -0.6}}, "states_at_the_fermi_level_per_eV_per_atom": 0.43, "mean_states_per_eV_per_atom_in_ranges_from_the_fermi_level": {"−1.5 to 0 eV": 0.49, "−0.3 to 0 eV": 0.43, "0 to 0.3 eV": 0.45, "0 to 1.5 eV": 0.46}, "shares_at_the_fermi_level_percent": {"In 5p": 35, "Sn 5p": 34, "In 5s": 14, "Bi 6p": 9, "Sn 5s": 6, "Bi 6s": 1, "the rest": 2}, "states_at_the_fermi_level_per_eV_per_atom_of_its_element": {"In 5s": 0.11, "In 5p": 0.28, "Sn 5s": 0.071, "Sn 5p": 0.38, "Bi 6s": 0.035, "Bi 6p": 0.5}}, "structure": {"cell": {"a": 13.829, "b": 12.896, "c": 4.572, "beta": 116.05}, "sites": [["In", "2a", 0, 0, 0], ["In", "2a", 0.1723, 0, 0.6883], ["In", "2a", 0.4357, 0, 0.9671], ["In", "4b", 0.4081, 0.2751, 1.0605], ["In", "4b", 0.3095, 0.1278, 0.352], ["Sn", "2a", 0.5965, 0, 0.6671], ["Sn", "4b", 0.0798, 0.2102, 0.8157], ["Sn", "4b", 0.1957, 0.3249, 0.4606], ["Bi", "2a", 0.8233, 0, 0.2707]], "relaxed_in": "r²SCAN", "starting_structure": "a calculated one from the Alexandria database"}, "ground_state": {"method": "r²SCAN", "program": "our DFT code", "energy_above_hull_meV_per_atom": 84, "magnetic_order": "none"}, "notes_on_the_results": {"notes": ["Part of In 5p lies far down, among the s bands, which pull its lower mark down to −8.6 eV, so that isn't given as a value.", "Within 1.5 eV of the Fermi level the density of states, per eV and atom and averaged over about 0.1 eV, is highest (0.56) at −1.45 eV. Within 1.5 eV of the Fermi level it is lowest (0.43) at −0.40 eV.", "The remaining notes are on the crystal's structure and ground state.", "The crystal's relaxation moved far from the starting structure."]}, "run_times": {"this_property": ["Our DFT code, r²SCAN single point with density of states (13 atoms, 128 k-points, 960-point k-mesh for the density of states): 2.3 min on 16 vCPUs (AMD EPYC)."]}}